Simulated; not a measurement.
{"formula": "LiGdAuAl", "space_group": "F-43m", "property": "relaxed structure and formation energy", "method": {"name": "r²SCAN", "program": "our DFT code", "known_error": "On alloys and other crystals with few anions or none in our tests, it missed measured formation enthalpies by 0.05 eV per atom and volumes by 1.5% on average. Its competing phases and elements may have used any of our builds. Put on one zero, their energies agreed within 0.13 meV per atom in nine of ten, but about one magnetic run in fifty ended in another state."}, "notes": ["A learned potential took the relaxation's first steps, and DFT finished it. No distortion of lower symmetry was looked for, except any that an order of spins or orbitals brings, so the crystal may be unstable against one.", "The values with spin–orbit coupling rest on a further run, with no atom moved and the spins started along c. All the others leave it out. In our tests on six compounds, our DFT code and VASP differed by 0.01 eV per atom on average in the coupling's effect on the formation energy.", "The hull is built from a list of measured and predicted phases of these elements, in the same method. Most of those were relaxed by a learned potential and then loosely by DFT, which in a few left the potential's cell as it was.", "In our tests the cohesive energies of 22 transition metals missed by 0.4 eV per atom on average, and a compound carries its elements' errors in proportion.", "Our list of phases has no other structure of this formula, so none was compared.", "Its gap is called direct or indirect in the zone of the magnetic cell, which is 4 times as large as the crystal's primitive cell and folds its bands.", "In an intermetallic compound, boride, carbide or silicide of a transition metal, the gap in r²SCAN can be too wide as well as too narrow.", "r²SCAN can choose the wrong magnetic order, or give one to a crystal that really has none."], "values": {"formation_energy_eV_per_atom": -0.615, "energy_above_hull_meV_per_atom": 11, "cohesive_energy_eV_per_atom": 3.77, "band_gap_eV": 0.35, "gap_is_direct": false, "least_direct_gap_eV": 0.65, "density_g_per_cm3": 8.53, "volume_Å3_per_atom": 18.9, "magnetic_order": "antiferromagnetic", "kind_of_order_is_decided_in_this_method": true, "net_moment_μB_per_formula_unit": 0.0, "formation_energy_with_spin_orbit_eV_per_atom": -0.639, "band_gap_with_spin_orbit_eV": 0.38, "dimensions_of_bonding": 3, "is_polar": false, "nearest_neighbours_Å": {"Gd–Au": 2.91, "Li–Al": 2.91, "Li–Gd": 2.91}, "neighbours": {"Li": "4 Gd at 2.91 Å, 4 Al at 2.91 Å and 6 Au at 3.36 Å", "Gd": "4 Au at 2.91 Å, 4 Li at 2.91 Å and 6 Al at 3.36 Å", "Au": "4 Gd at 2.91 Å, 4 Al at 2.91 Å and 6 Li at 3.36 Å", "Al": "4 Li at 2.91 Å, 4 Au at 2.91 Å and 6 Gd at 3.36 Å"}, "lowest_mixture_of_other_formulas": [{"formula": "GdAuAl", "space_group": "Pnma", "share_of_atoms": 0.434, "formation_energy_eV_per_atom": -0.819, "structure_is_by_analogy": true}, {"formula": "Li15Au4", "space_group": "I-43d", "share_of_atoms": 0.25, "formation_energy_eV_per_atom": -0.34, "structure_is_from": "the Materials Project"}, {"formula": "GdAl2", "space_group": "Fd-3m", "share_of_atoms": 0.158, "formation_energy_eV_per_atom": -0.568, "structure_is_from": "the Materials Project"}, {"formula": "LiGdAu", "space_group": "Pnma", "share_of_atoms": 0.158, "formation_energy_eV_per_atom": -0.605, "structure_is_by_analogy": true}], "energy_above_that_mixture_meV_per_atom": 11}, "structure": {"cell": {"a": 6.712}, "sites": [["Li", "4a", 0, 0, 0], ["Gd", "4c", 0.25, 0.25, 0.25], ["Au", "4b", 0.5, 0.5, 0.5], ["Al", "4d", 0.75, 0.75, 0.75]], "relaxed_in": "r²SCAN", "before_relaxation": {"source": "a calculated one from the Alexandria database", "space_group": "F-43m", "cell": {"a": 6.741}, "sites": [["Li", "4a", 0, 0, 0], ["Gd", "4c", 0.25, 0.25, 0.25], ["Au", "4b", 0.5, 0.5, 0.5], ["Al", "4d", 0.75, 0.75, 0.75]]}}, "notes_on_the_results": {"notes": ["The formation energy is relative to bcc Li, ferromagnetic hcp Gd, fcc Au and fcc Al."]}, "run_times": {"relaxation_and_ground_state": ["The learned potential PET-OMat, first guess at the structure, which DFT may not use (4 atoms): 11 s on 4 vCPUs (AMD EPYC).", "Our DFT code, r²SCAN single point, 7 runs (spin-polarised): from 8 s (4 atoms, 9×9×9 k-mesh, light settings) to 45 s (16 atoms, 128 k-points) on 4 vCPUs (Intel Xeon), summing to 2.3 min.", "Our DFT code, r²SCAN single point (16 atoms, 216 k-points, spin-polarised, light settings): 10 s on 16 vCPUs (AMD EPYC).", "Our DFT code, r²SCAN relaxation, 2 runs (4 atoms, spin-polarised): 10 s (6×6×6 k-mesh, 4 steps) and 15 s (8×8×8 k-mesh, 3 steps) on 4 vCPUs (Intel Xeon).", "Our DFT code, r²SCAN relaxation (4 atoms, 14×14×14 k-mesh, spin-polarised, 4 steps): 14 s on 16 vCPUs (Intel Xeon).", "Our DFT code, r²SCAN single point with band energies, 3 runs (16 atoms, 128 k-points, spin-polarised): from 29 s (bands at 62 k-points) to 45 s (bands at 38 k-points) on 16 vCPUs (Intel Xeon), summing to 1.8 min.", "Our DFT code, r²SCAN single point with band energies (16 atoms, 36 k-points, bands at 10 k-points, spin-polarised): 27 s on 4 vCPUs (Intel Xeon).", "Our DFT code, r²SCAN+SOC single point with band energies (16 atoms, 36 k-points, bands at 10 k-points): 17 s on 16 vCPUs (Intel Xeon).", "Together these used 53 vCPU-minutes."]}}